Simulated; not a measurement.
{"formula": "ScVO4", "space_group": "Cmcm", "property": "point defect", "of": {"defect": "V on Sc's site"}, "method": {"name": "DD-RSH-CAM supercell at one k-point, with the atoms held where r²SCAN left them after a search in PBEsol, and corrected for its size", "program": "VASP 6.6.1, with our DFT code for the band gap and the permittivities, and pydefect 0.10.1 for the correction"}, "notes": ["Charges from +2 to −4 were calculated, in a supercell of 72 atoms whose images lie 9.5 Å apart. There, at one mean-value k-point, away from Γ, VASP relaxed 36 defect structures with PBEsol, and then, with r²SCAN, the best at each charge that the defect held. A relaxation stops, often at its first step in the second functional, once it is predicted to gain under 4 meV more in the first or 8 meV in the second, and that gain is counted. One that runs out of steps may have up to 50 meV left. The size correction (after Kumagai and Oba) uses a static permittivity of 12.6 to 14.8 by axis.", "The remaining notes are on the crystal's structure and ground state.", "In our tests on thirteen oxides of pentavalent V, the gap in r²SCAN was from 13% narrower than the measured one to 30% wider, and more often wider."], "caution": "Some of these results are doubtful; see the notes after them.", "structure": {"cell": {"a": 5.682, "b": 8.43, "c": 6.518}, "sites": [["Sc", "4a", 0, 0, 0], ["V", "4c", 0, 0.3599, 0.25], ["O", "8f", 0, 0.2449, 0.0433], ["O", "8g", 0.24, 0.9752, 0.25]], "relaxed_in": "r²SCAN", "starting_structure": "a calculated one from the Open Quantum Materials Database"}, "values": {"stable_charges": null, "transition_levels": null}, "ground_state": {"method": "r²SCAN", "program": "our DFT code", "energy_above_hull_meV_per_atom": 13, "magnetic_order": "none"}, "notes_on_the_results": {"notes": ["VASP then ran DD-RSH-CAM on eight of the defect's structures and on the perfect cell, with the atoms held. Those are the states that were stable in r²SCAN or might become so, with any other spin that lay lowest in PBEsol but that neither of the two could hold, and the hybrid hasn't tested any other charge. The valence-band top is the perfect cell's highest level, moved by r²SCAN's step from its k-point to the true top, and the gap of 6.3 eV is DD-RSH-CAM's by our DFT code. DD-RSH-CAM's share of exact exchange falls from 100% at short range to 24% at long range, which is the inverse of the crystal's electronic permittivity, and is half way between at 0.4 Å. Where a band edge is made of d levels whose shell isn't full, DD-RSH-CAM's gap can be far too wide: by 1 to 3 eV in the monoxides from MnO to NiO (Liu et al., 2020, J. Phys.: Condens. Matter 32, 015502). In our tests it is 0.7 eV too wide in TiO₂, whose shell is empty, and in LiCoO₂, whose cobalt has no moment, it is 6.5 eV where HSE06 gives 4.2.", "Its levels in DD-RSH-CAM aren't settled, since not every run finished soundly.", "Counting from the valence-band top, the study from r²SCAN's energies, in HSE06's gap of 4.6 eV, has (+2/+1) at 1.66 eV; (+1/0) at 2.66 eV; (0/−1) at 3.69 eV. That puts (+2/+1) 2.97 eV, (+1/0) 1.97 eV and (0/−1) 0.93 eV below HSE06's conduction-band bottom.", "These further numbers aren't settled. By DD-RSH-CAM's own states, at +2, +1, 0, −1, −2 and −4, (+2/+1) lies 0.99 eV above the valence-band top, (+1/0) lies 2.60 eV above the valence-band top, (0/−1) lies 2.05 eV below the conduction-band bottom and (−1/−4) lies 1.65 eV below the conduction-band bottom.", "The remaining notes are on the crystal's structure and ground state.", "The crystal lies 13 meV per atom above another structure of this formula, a measured one (COD 4501809) in space group I4_1/amd."], "on_the_method": {"known_error": "This sort of defect wasn't checked systematically, but donors' levels deeper than 0.1 eV were 0.4 eV from measured ones on average, and anion vacancies' 0.2 eV."}}, "run_times": {"this_property": ["Our DFT code, r²SCAN DFPT permittivity and Born charges with their ground state (12 atoms, 60 k-points, further k-points of its own for the field's response): 11 s on 16 vCPUs (AMD EPYC).", "Our DFT code, RPA@r²SCAN dielectric matrix at one q-point with its ground state (12 atoms, 4 k-points, 651 empty bands, 150 eV screening cutoff): 9 s on 16 vCPUs (AMD EPYC).", "Our DFT code, DD-RSH-CAM single point (12 atoms, 45 k-points): 33 s on 16 vCPUs (AMD EPYC).", "Our DFT code, DD-RSH-CAM's screened stand-in single point with band energies (12 atoms, 45 k-points, bands at 5 k-points): 49 s on 16 vCPUs (AMD EPYC).", "Our DFT code, r²SCAN single point (12 atoms, 60 k-points): 7 s on 4 vCPUs (AMD EPYC).", "Our DFT code, HSE06 single point with band energies (12 atoms, 45 k-points, bands at 5 k-points): 53 s on 16 vCPUs (AMD EPYC).", "Our DFT code, r²SCAN single point with band energies (12 atoms, 180 k-points, bands at 4 k-points): 8 s on 4 vCPUs (AMD EPYC).", "Our DFT code, r²SCAN DFPT Γ-point phonons, permittivity and Born charges with their ground state (12 atoms, 60 k-points, further k-points of its own for the field's response): 19 s on 16 vCPUs (AMD EPYC).", "pydefect, finite-size charge corrections, 41 runs: 2 to 4 s each on 4 vCPUs, summing to 94 s.", "Its runs, timed or not, include those on the perfect crystal, and the semilocal search for the defect's structures."]}}